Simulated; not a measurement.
{"formula": "Ba5Ir2O10", "space_group": "C222_1", "property": "Bader charges", "method": {"name": "r²SCAN, with Bader's analysis of the density", "program": "our DFT code", "known_error": "In our tests on over 100 crystals, our DFT code's and VASP's mean charges of an element differed by 0.01 e in the median, and by about 0.3 e at most, in perchlorates, where our DFT code's match a calculation with all the electrons."}, "notes": ["Sites are numbered by element in the order of the structure's list, and are given only where an element's atoms differ by 0.05 e or more.", "A Bader charge is not an oxidation state: in a salt it's usually smaller, and in an alloy it also counts how the atoms share the space.", "Our own script averages the atoms' charges, and gives any maximum of the density on a bond between two like atoms of a non-metal or metalloid to those atoms.", "The values leave out spin–orbit coupling.", "The remaining notes are on the crystal's structure and ground state.", "The magnetic orders were compared without spin–orbit coupling, which is strong on Ir, and can change which is lowest.", "r²SCAN can choose the wrong magnetic order, or give one to a crystal that really has none."], "caution": "The crystal's structure or ground state is in some doubt; see the notes after the results.", "structure": {"cell": {"a": 6.002, "b": 10.365, "c": 17.827}, "sites": [["Ba", "4b", 0, 0.1655, 0.25], ["Ba", "8c", 0.0071, 0.4991, 0.3674], ["Ba", "8c", 0.0231, 0.1629, 0.0155], ["Ir", "8c", 0.0072, 0.1673, 0.6782], ["O", "4a", 0.3689, 0, 0], ["O", "4b", 0, 0.6789, 0.25], ["O", "8c", 0.0203, 0.0118, 0.6192], ["O", "8c", 0.2165, 0.2431, 0.8838], ["O", "8c", 0.2345, 0.0959, 0.7508], ["O", "8c", 0.2416, 0.2392, 0.616]], "relaxed_in": "r²SCAN", "starting_structure": "a guess, made by putting other elements into another crystal's structure, and relaxing or resizing it with learned potentials"}, "values": {"mean_charges_e": {"Ba": 1.57, "Ir": 1.91, "O": -1.17}, "charges_of_unlike_sites_e": {"Ba1": 1.63, "Ba2": 1.58, "Ba3": 1.54, "O1": -1.42, "O2": -1.12, "O3": -1.15, "O4": -1.12, "O5": -1.12, "O6": -1.18}, "mean_basin_volumes_Å3": {"Ba": 23.4, "Ir": 11.0, "O": 13.8}}, "ground_state": {"method": "r²SCAN", "program": "our DFT code", "energy_above_hull_meV_per_atom": 0, "magnetic_order": "antiferromagnetic"}, "notes_on_the_results": {"notes": ["The remaining notes are on the crystal's structure and ground state.", "The crystal's relaxation began in space group Cmc2_1 with 34 atoms in the primitive cell, and didn't keep that symmetry.", "The ground state's band edges weren't searched for again with spin–orbit coupling, so its gap with that may be too wide.", "Without a U, the gap in r²SCAN of a compound with moments on an open d shell can be several times too narrow.", "By the formula's charges, its Ir has four 5d electrons, and in an octahedron spin–orbit coupling usually leaves such an ion with no moment (J = 0). So the real crystal may well have no moments on Ir, and no order of them. In our tests K₂OsBr₆ and Ba₂YIrO₆ kept their moments even with the coupling, though both are really non-magnetic (Warzanowski et al., doi:10.1103/PhysRevB.108.125120, 2023; and Hammerath et al., arXiv:1707.06027, 2017)."]}, "run_times": {"this_property": ["Our DFT code, r²SCAN single point with Bader charges (68 atoms, 40 k-points, spin-polarised): 7.4 min on 16 vCPUs (AMD EPYC)."]}}